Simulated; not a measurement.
{"formula": "KLiMgS2", "space_group": "C2/m", "property": "spin–orbit splittings at the band edges", "method": {"name": "r²SCAN with spin–orbit coupling", "program": "dft", "known_error": "In our tests on 11 semiconductors with no atom heavier than tellurium, r²SCAN's split-off energies were typically 5% under the measured ones (in Carrier and Wei, arXiv:cond-mat/0403409), while its gaps are usually too narrow, and its spin splittings have had only one test against measurement (Sakano et al., arXiv:1205.3005)."}, "notes": ["The bands, and so the gap, were made self-consistent with spin–orbit coupling, with no atom moved.", "The crystal has an inversion, which with time reversal keeps every level twofold, so no band's spins are split.", "The remaining notes are on the crystal's structure and ground state.", "The gap in r²SCAN is typically 20 to 30% too narrow, by our tests."], "structure": {"cell": {"a": 13.087, "b": 4.123, "c": 8.89, "beta": 99.12}, "sites": [["K", "4i", 0.1626, 0, 0.1583], ["Li", "4i", 0.1853, 0, 0.5553], ["Mg", "4i", 0.4441, 0, 0.3254], ["S", "4i", 0.1234, 0, 0.802], ["S", "4i", 0.3722, 0, 0.5722]], "relaxed_in": "r²SCAN", "starting_structure": "a calculated one from the Alexandria database"}, "values": {"r²SCAN_gap_without_the_coupling_eV": 3.6, "r²SCAN_gap_with_the_coupling_eV": 3.58, "valence_top_at": "Γ", "conduction_bottom_at": "Γ", "valence_spin_splitting_meV": 0, "valence_spin_splitting_coefficient_α_eV_Å": 0, "conduction_spin_splitting_meV": 0, "conduction_spin_splitting_coefficient_α_eV_Å": 0}, "ground_state": {"method": "r²SCAN", "program": "dft", "energy_above_hull_meV_per_atom": 5, "magnetic_order": "none"}, "notes_on_the_results": {"notes": ["Without the coupling, neither edge is a threefold level that lies clear of the other bands, so no split-off energy is given.", "The remaining notes are on the crystal's structure and ground state.", "The crystal lies 5 meV per atom above another structure of this formula, one from Alexandria in space group I-4m2."]}, "run_times": {"this_property": ["r²SCAN+SOC single point with band energies (10 atoms, 48 k-points, with a search for the band edges over many further k-points): 9 s on 16 vCPUs (Intel Xeon)."]}}